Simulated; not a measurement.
{"fragment": "cyclo[CH2CH2CH2CHCH]", "formula": "C5H8", "face": "ZrSi₂(021)", "about": "Part of a network of reactions for the thermal atomic layer deposition of ZrSi2 on itself. The slab was cut from the crystal at rev-vdW-DF2's lattice (a = 3.698, b = 14.789, c = 3.674 Å), and is 8.9 Å thick, with its lowest 56% of atoms held and Si outermost. In rev-vdW-DF2 it had the lowest surface energy, by only 2.8%, of 36 endings of 9 low-index faces that aren't polar, each in its smallest cell, at chemical potentials midway between those of the film's equilibria with its two neighbouring solids. In rev-vdW-DF2's tests of this slab with Cl, CO and an adatom, a finer k-mesh than the energies' moved an energy of adsorption by up to 0.02 eV (1.3%), a wider cell (where the site was the same) by 0.03 eV (2.3%), and more held layers by 0.10 eV (7.1%), where the percentages are of those energies' mean size. By rev-vdW-DF2's static energies this ending would take up more Si even at the film's Si-poor limit, so a lone fragment here binds to a face that would probably be partly covered.", "method": "Plane-wave PAW DFT. rev-vdW-DF2 made the structures and vibrations, from starts that learned potentials proposed, and r²SCAN+rVV10, optB88-vdW and RPBE are single points on those structures. optB88-vdW is close kin to rev-vdW-DF2, so their agreement shows little, and RPBE has no dispersion, so it binds large fragments too weakly. A star marks what is adsorbed. Each fragment is alone in its cell on a clean face, where a film that grows is crowded and rough. Energies are electronic, with no zero-point energy unless they say so. The slab is Zr18Si36, with its lowest 30 atoms held, in a cell of 0.92 nm² by 27.5 Å, with a dipole correction. Its k-mesh is 2×2 shifted for structures and 3×3 for energies, which are extrapolated from a Gaussian smearing of 0.2 eV. Each energy had a search for lower electronic states. rev-vdW-DF2's also tested for a magnet, and the other methods have spin only where it found one. Free molecules and solids were relaxed in rev-vdW-DF2 too, in cells and meshes of their own, and each method has one cutoff for them and the slab. Atoms count as bonded within 1.22 times the sum of their covalent radii plus 0.1 Å, and hollows of different stacking aren't told apart. Wavenumbers are with the slab held still, so by the reduced mass the stretch of a bond to one of its atoms is too low, by up to about half where that atom is much the lighter.", "search": "The learned potential PET-MAD relaxed 112 starts, which were made by docking it at random sites. It then tried 96 changes to the lowest. Another learned potential relaxed 144 more starts. DFT relaxed 5 of the proposed structures.", "known_errors": ["Against 9 binding energies of H, O and small molecules on Ru, Rh and Ir, derived from measurements, the mean absolute error was 0.33 eV (29% of the mean size) in rev-vdW-DF2, 0.49 (43%) in r²SCAN+rVV10, 0.33 (29%) in optB88-vdW and 0.29 (25%) in RPBE. In rev-vdW-DF2, all of them were too strong. RPBE's error is mostly that of NH₃ and two alkanes, which it binds too weakly or not at all. In rev-vdW-DF2, 7 differences between them of over 0.2 eV (0.61 on average) were 25% off, and 100% had the right sign. So rev-vdW-DF2 missed our pass mark (0.2 eV and 25%, with differences under 50% off and 85% right in sign). Trends between faces are barely tested. No measured case had a halogen, a precursor or a large ligand, or was on Mo or a compound.", "A random 75 early fragments were searched again, about three times as hard and from another seed. In rev-vdW-DF2 that found a state over 0.1 eV lower (3% of a mean formation energy) in 6 of them, by at most 0.8 eV. The larger ones among them had had about 50 to 65 starts on PET-MAD, where later ones have 112."], "adsorption_energy_eV": {"reaction": "cyclo[CH2CH2CH2CHCH](g) → cyclo[CH2CH2CH2CHCH]*", "rev-vdW-DF2": -1.32, "r²SCAN+rVV10": -1.5, "optB88-vdW": -1.29, "RPBE": -0.27, "range": "1.23 eV, 112% of their mean size (0.21 eV without RPBE)", "signs": "agree"}, "formation_energy_eV": {"reaction": "5 CH4(g) → cyclo[CH2CH2CH2CHCH]* + 6 H2(g)", "rev-vdW-DF2": 3.49, "r²SCAN+rVV10": 3.93, "optB88-vdW": 3.51, "RPBE": 5.1, "range": "1.61 eV, 40% of their mean size (0.44 eV without RPBE)", "signs": "agree"}, "desorption": {"about": "Whole, by detailed balance with an ideal gas, assuming that every collision sticks with no barrier, on 15 sites a nm². It may react sooner. The adsorbate's atoms vibrate harmonically on a rigid slab, with imaginary modes and those under 50 cm⁻¹ raised to that, which understates the entropy of what is loosely bound.", "°C": [200, 300, 400], "rev-vdW-DF2_zero_point_change_on_adsorbing_eV": 0.01, "free_energy_of_adsorption_at_10_Pa_eV": {"rev-vdW-DF2": [0.05, 0.33, 0.61], "r²SCAN+rVV10": [-0.13, 0.15, 0.43], "optB88-vdW": [0.08, 0.37, 0.65]}, "log10_rate_constant_per_s": {"rev-vdW-DF2": [4.5, 6.9, 8.5], "r²SCAN+rVV10": [2.6, 5.3, 7.2], "optB88-vdW": [4.9, 7.2, 8.8], "range": [2.3, 1.9, 1.6]}, "unbound_at_this_structure_or_too_weakly_bound_for_a_rate_in": ["RPBE"]}, "in_rev-vdW-DF2": {"bonded": "C to 1 Si (×2)", "bonds_to_the_slab_Å": {"C1–Si(s)": [1.98], "C3–Si(s)": [1.98]}, "own_bonds_Å": {"C1–C3": 1.6, "C3–C5": 1.55, "C5–C8": 1.53, "C1–C11": 1.55, "C8–C11": 1.53}, "bader_charge_e": -1.21, "bader_charges_e": {"C1": -0.6, "C3": -0.6, "C5": 0.04, "C8": 0.04, "C11": 0.04}, "work_function_eV": {"clean": 4.95, "with_it": 4.13}, "largest_move_of_a_slab_atom_Å": 0.25, "wavenumbers_cm-1": "57 79 139 199 264 266 389 518 562 660 780 853 858 899 915 973 996 999 1080 1096 1134 1153 1203 1244 1245 1275 1292 1293 1429 1435 1446 2634 2639 2920 2921 2935 2989 2990 2995", "poses_and_their_eV_above_it_on_the_structures_mesh": [["C to 1 Si (×2)", 0.0], ["C to 1 Si (×2)", 0.02], ["C to 1 Si and 1 Zr; H to 1 Zr; C to 1 Si", 0.13], ["C to 1 Si (×2)", 0.14], ["C to 1 Si; C to 1 Si and 1 Zr; H to 1 Zr", 0.29]], "structure_Å": "C1 0.00 0.00 1.03; H2 -0.74 0.85 1.08; C3 -0.89 -1.33 1.03; H4 -1.96 -0.96 1.08; C5 -0.61 -1.99 2.40; H6 -1.49 -2.55 2.76; H7 0.22 -2.71 2.31; C8 -0.19 -0.83 3.31; H9 -1.08 -0.24 3.60; H10 0.31 -1.17 4.23; C11 0.72 -0.01 2.40; H12 1.70 -0.51 2.31; H13 0.91 1.02 2.76; Si(s) 1.23 0.20 -0.51; Si(s) -0.61 -2.54 -0.51"}, "run_times": ["a search for a fragment's poses with the learned potential PET-MAD (67 atoms): 451 s on 16 vCPUs (AMD EPYC).", "relaxations with a learned potential, and not DFT (67 atoms): 35 s on one shared H100.", "rev-vdW-DF2 relaxation of a slab, 6 runs (54 to 67 atoms): 18 to 251 s each on 16 vCPUs (AMD EPYC, Intel Xeon).", "rev-vdW-DF2 single point on a slab, with a search for lower electronic states, 3 runs (54 to 67 atoms): 10 to 477 s each on 16 vCPUs (AMD EPYC, Intel Xeon).", "r²SCAN+rVV10 single point on a slab, with a search for lower electronic states, 2 runs (54 to 67 atoms): 87 to 227 s each on 16 vCPUs (Intel Xeon).", "optB88-vdW single point on a slab, with a search for lower electronic states, 2 runs (54 to 67 atoms): 32 to 75 s each on 16 vCPUs (AMD EPYC, Intel Xeon).", "RPBE single point on a slab, with a search for lower electronic states, 2 runs (54 to 67 atoms): 25 to 42 s each on 16 vCPUs (AMD EPYC, Intel Xeon).", "rev-vdW-DF2 force constants of an adsorbate by finite differences in the DFT code, 3 runs (67 atoms): 185 to 461 s each on 16 vCPUs (AMD EPYC, Intel Xeon)."]}